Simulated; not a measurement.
{"formula": "Mg2PdGa2", "space_group": "C2/m", "property": "Bader charges", "method": {"name": "r²SCAN, with Bader's analysis of the density", "program": "our DFT code", "known_error": "In our tests on over 100 crystals, our DFT code's and VASP's mean charges of an element differed by 0.01 e in the median, and by about 0.3 e at most, in perchlorates, where our DFT code's match a calculation with all the electrons."}, "notes": ["Sites are numbered by element in the order of the structure's list, and are given only where an element's atoms differ by 0.05 e or more.", "A Bader charge is not an oxidation state: in a salt it's usually smaller, and in an alloy it also counts how the atoms share the space.", "Our own script averages the atoms' charges, and gives any maximum of the density on a bond between two like atoms of a non-metal or metalloid to those atoms.", "Electrons between the atoms, as in an electride, count as an atom's unless the density has a maximum there."], "values": {"mean_charges_e": {"Mg": 1.56, "Pd": -1.6, "Ga": -0.76}, "charges_of_unlike_sites_e": {"Ga1": -0.22, "Ga2": -1.3}, "mean_basin_volumes_Å3": {"Mg": 6.9, "Pd": 27.2, "Ga": 25.1}}, "structure": {"cell": {"a": 9.757, "b": 4.139, "c": 9.953, "beta": 114.69}, "sites": [["Mg", "4i", -0.0003, 0, 0.3256], ["Mg", "4i", 0.1857, 0, 0.1142], ["Pd", "4i", 0.2868, 0, 0.6689], ["Ga", "4i", 0.3533, 0, 0.4431], ["Ga", "4i", 0.465, 0, 0.1077]], "relaxed_in": "r²SCAN", "starting_structure": "a calculated one from the Alexandria database"}, "ground_state": {"method": "r²SCAN", "program": "our DFT code", "energy_above_hull_meV_per_atom": 28, "magnetic_order": "none"}, "run_times": {"this_property": ["Our DFT code, r²SCAN single point with Bader charges (10 atoms, 540 k-points): 13 s on 16 vCPUs (AMD EPYC)."]}}